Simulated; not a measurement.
{"formula": "Nd2CuGe2O8", "space_group": "Cm", "property": "band gap", "method": {"name": "HSE06, without phonons or spin–orbit coupling", "program": "our DFT code", "known_error": "In our tests on nine magnetic oxides of copper, HSE06's gap was always wider than the measured one, by 1.4 eV on average."}, "notes": ["Real 4f levels can lie within the gap, and absorb light below it.", "Excitations within a partly filled d shell can absorb light far below this gap.", "Coordinates of k are in the reciprocal axes of the conventional cell.", "The remaining notes are on the crystal's structure and ground state.", "Nd is calculated as trivalent, with its 4f electrons held in the core, so their moment and levels are left out. Its PAW file is pslibrary's, regenerated with an added f projector that was set by agreement with VASP.", "r²SCAN can choose the wrong magnetic order, or give one to a crystal that really has none."], "structure": {"cell": {"a": 9.815, "b": 15.352, "c": 5.165, "beta": 120.6}, "sites": [["Nd", "4b", 0, 0.1204, 0], ["Nd", "4b", 0.0012, 0.3789, 0.4814], ["Cu", "4b", 0.2084, 0.2932, 0.1807], ["Ge", "2a", 0.2444, 0, 0.7808], ["Ge", "2a", 0.7373, 0, 0.1812], ["Ge", "4b", 0.2586, 0.2106, 0.7304], ["O", "2a", 0.0764, 0, 0.818], ["O", "2a", 0.4082, 0, 0.1457], ["O", "2a", 0.5792, 0, 0.8047], ["O", "2a", 0.9089, 0, 0.1524], ["O", "4b", 0.0963, 0.241, 0.3703], ["O", "4b", 0.2301, 0.4064, 0.3763], ["O", "4b", 0.2431, 0.0924, 0.5689], ["O", "4b", 0.2471, 0.1731, 0.0477], ["O", "4b", 0.253, 0.3257, 0.8816], ["O", "4b", 0.4384, 0.2319, 0.7444]], "relaxed_in": "r²SCAN", "starting_structure": "a calculated one from the Materials Project"}, "values": {"band_gap_eV": 3.96, "gap_type": "indirect", "valence_top_at": "zone-boundary point k = (0.5, 0.5, 0)", "conduction_bottom_at": "zone-boundary point k = (0.5, 0.5, −0.5)", "least_direct_gap_eV": 4.08, "least_direct_gap_at": "zone-boundary point k = (0.5, 0.5, 0)", "sizes_of_the_largest_moments_within_atomic_spheres_μB": {"Cu": 0.72}}, "ground_state": {"method": "r²SCAN", "program": "our DFT code", "energy_above_hull_meV_per_atom": 0, "band_gap_eV": 1.7, "magnetic_order_without_4f_moments": "antiferromagnetic"}, "run_times": {"this_property": ["Our DFT code, HSE06 single point with band energies (26 atoms, 36 k-points, bands at 5 k-points, spin-polarised): 20 min on 16 vCPUs (AMD EPYC)."]}}